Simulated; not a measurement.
{"material": "amorphous Fe₆₁Co₁₆B₁₂Si₁₁", "nominal_atomic_percent": {"B": 12.0, "Co": 16.0, "Fe": 61.0, "Si": 11.0}, "how_its_cells_were_made": "The learned potential PET-OMat-S 1.0 cooled 4 melts of about 100 atoms (starting temperature 2700 to 2800 K) at 73 to 78 K/ps, with its pressure corrected to DFT's, to 45% of their starting temperature, and then to 300 K in a few ps. VASP, in r²SCAN at one k-point, with collinear spin from a ferromagnetic start, then relaxed each glass's atoms and volume at 0 K. So fast a quench leaves more disorder than a real glass has, and the composition may really crystallise or unmix.", "cell": "Number 3 of 4. One cell's values scatter about the glass's.", "atoms_in_the_cell": {"B": 12, "Co": 16, "Fe": 61, "Si": 11}, "structure": {"method": "A learned potential's quench, relaxed in r²SCAN by VASP.", "cubic_cell_side_angstrom": 10.295, "positions_angstrom": {"B": [[4.97, 5.33, 8.86], [7.74, 1.83, 0.82], [2.01, 2.12, 7.63], [1.04, 5.0, 8.99], [1.29, 8.08, 1.78], [5.18, 8.33, 5.79], [6.42, 10.2, 8.55], [1.85, 10.09, 4.74], [6.4, 9.58, 2.58], [10.24, 9.99, 7.19], [0.98, 1.72, 0.48], [9.23, 0.47, 3.65]], "Co": [[9.89, 8.92, 0.59], [1.21, 3.03, 9.29], [4.98, 8.52, 1.41], [10.2, 1.95, 7.43], [4.95, 0.66, 2.7], [3.72, 3.83, 4.98], [6.78, 7.1, 5.47], [7.78, 3.38, 4.3], [8.41, 9.36, 2.61], [1.55, 1.22, 3.13], [0.86, 3.32, 1.76], [6.99, 5.72, 7.67], [2.9, 5.81, 8.6], [8.38, 5.24, 5.78], [1.5, 10.2, 1.08], [4.48, 9.79, 7.16]], "Fe": [[6.57, 0.04, 0.58], [2.06, 0.09, 6.87], [10.12, 0.53, 9.31], [9.18, 7.15, 4.38], [6.4, 9.91, 4.84], [9.84, 2.4, 3.53], [8.87, 7.38, 7.09], [3.95, 2.18, 6.85], [8.91, 6.79, 9.52], [9.93, 4.91, 0.47], [7.91, 3.05, 7.09], [6.68, 8.6, 7.25], [0.75, 8.36, 6.0], [9.95, 3.41, 5.61], [1.44, 5.82, 2.02], [9.64, 4.95, 3.34], [9.64, 7.08, 1.94], [4.55, 6.06, 4.61], [2.67, 8.5, 0.12], [1.57, 4.27, 4.11], [5.69, 2.26, 0.76], [3.86, 0.54, 4.91], [8.25, 3.49, 1.86], [2.42, 0.74, 9.16], [9.56, 0.98, 1.56], [3.16, 8.42, 5.37], [4.97, 8.41, 3.77], [9.34, 2.68, 10.04], [8.12, 9.1, 9.24], [6.27, 6.76, 9.72], [0.06, 0.58, 5.33], [4.96, 8.85, 9.33], [3.94, 6.46, 0.26], [5.72, 2.16, 4.72], [8.29, 0.19, 7.26], [1.1, 6.81, 10.2], [0.53, 8.71, 8.64], [7.56, 4.33, 9.57], [3.05, 2.26, 0.92], [1.85, 2.11, 5.39], [6.15, 1.21, 6.85], [5.25, 4.53, 0.51], [0.77, 6.58, 7.76], [6.08, 4.34, 5.81], [7.39, 8.07, 0.98], [7.51, 1.57, 9.09], [8.67, 9.2, 5.27], [2.56, 6.24, 6.05], [1.34, 7.1, 3.91], [1.69, 4.09, 7.03], [2.82, 9.4, 2.87], [4.83, 6.99, 7.36], [9.5, 4.65, 7.94], [5.63, 6.29, 2.18], [0.4, 9.24, 3.35], [4.84, 1.17, 9.06], [3.5, 4.7, 2.45], [3.59, 3.34, 8.98], [5.83, 3.37, 8.27], [7.35, 1.31, 2.82], [5.65, 3.75, 2.92]], "Si": [[3.95, 0.13, 0.7], [2.36, 4.55, 0.33], [7.72, 5.74, 1.17], [3.4, 7.12, 2.6], [7.15, 7.76, 3.34], [2.75, 8.14, 7.89], [4.12, 4.67, 7.03], [7.15, 5.43, 3.8], [0.29, 5.75, 5.67], [8.11, 1.4, 5.26], [3.47, 2.44, 3.26]]}}, "density": {"method": "The volume that VASP's r²SCAN gave after the learned potential's quench.", "known_error": "Against 31 measured amorphous metals it was 3% high on average, and its root-mean-square error in a change was 9%.", "g_per_cm3": 7.29}}